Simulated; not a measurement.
{"formula": "Ta2Te3", "space_group": "C2/m", "property": "lattice thermal conductivity", "of": {"temperature_K": 300}, "method": {"name": "the phonons' Boltzmann equation with three-phonon, four-phonon and isotope scattering but none by electrons, and wave-like tunnelling between branches, on forces from r²SCAN+rVV10", "program": "The DFT code, phono3py 4.13 and FourPhonon 1.3, with our own scripts for the force constants", "known_error": "In our test on six metals, against the lattice's part in published calculations that have the electrons' scattering, three came within 15% and three were about 2 to 4 times too high, and four carbides and nitrides that we checked for their high values were 4 to 9 times too high."}, "notes": ["The conductivity is a mean over directions, for the perfect lattice as it is at 0 K, whether or not that survives to this temperature.", "The force constants were fitted to the forces in 142 randomly displaced supercells, without the long-range forces of Born charges, which need a gap.", "Across weak bonds the value is the least sure: in three layered crystals, other random supercells moved it by 11 to 24%, and the ratio of the best direction to the worst by up to 37%.", "The strongest bonds set the cubic forces' share, which says little of a loosely held atom.", "The carriers' medians are weighted by the heat that each mode carries, and that of the free path needn't be the product of the other two. These medians follow whichever modes still carry the heat, so more scattering can raise them.", "The carriers' speed along a direction is only its part that way, and the figures that name no direction are of the mean.", "Branches are counted from the lowest at each wavevector.", "The phonons' mesh has 950 wavevectors, and a listed mode's share of the heat is that of all its equivalent wavevectors together. The modes nearest Γ also stand for the longer waves that the mesh misses, so their shares, and those of the lowest frequencies, depend on the mesh.", "Tunnelling between branches is in the conductivity, and is left out of the shares of the heat and of the medians.", "The grains' walls are taken to scatter every phonon. The values by axis within one grain have the bulk crystal's tunnelling.", "An element's sites are numbered in the order in which the structure lists them.", "The heat capacity and the diffusivity too are the vibrations' alone.", "The supercells' electrons are smeared by 0.2 eV, which weakens any anomaly that comes from the Fermi surface.", "Wavevectors q are in the reciprocal axes of the conventional cell.", "The values leave out spin–orbit coupling."], "caution": "Some of these results are doubtful; see the notes after them.", "structure": {"cell": {"a": 14.673, "b": 3.518, "c": 12.294, "beta": 123.47}, "sites": [["Ta", "4i", 0.0835, 0, 0.1448], ["Ta", "4i", 0.2721, 0, 0.6117], ["Te", "4i", 0.0695, 0, 0.361], ["Te", "4i", 0.3104, 0, 0.2878], ["Te", "4i", 0.3968, 0, 0.0277]], "relaxed_in": "r²SCAN+rVV10", "starting_structure": "a measured one from the Crystallography Open Database"}, "values": {"conductivity_W_per_m_K": 4.9, "conductivity_by_axis_W_per_m_K": {"a": 0.9, "b": 8.1, "c": 4.0}, "principal_conductivities_W_per_m_K": [0.88, 5.8, 8.1], "isotopically_pure_conductivity_W_per_m_K": 5.0, "conductivity_in_100_nm_grains_W_per_m_K": 2.8, "conductivity_by_axis_within_one_100_nm_grain_W_per_m_K": {"a": 0.43, "b": 5.2, "c": 1.9}, "frequency_below_which_heat_is_carried_in_100_nm_grains_cm-1": {"50%": 45, "90%": 120}, "percent_of_heat_by_the_lowest_three_branches_in_100_nm_grains": 61, "lattice_thermal_diffusivity_mm2_per_s": 3.3, "isochoric_heat_capacity_MJ_per_m3_K": 1.51, "heat_carriers": {"median_free_path_nm": 66, "median_speed_km_per_s": 2.0, "median_lifetime_ps": 30, "percent_of_heat_capacity_that_carries_half_the_heat": 1.1}, "heat_carriers_along_the_best_direction": {"median_speed_km_per_s": 1.7, "median_lifetime_ps": 20, "percent_of_heat_capacity_that_carries_half_the_heat": 1.6}, "heat_carriers_along_the_worst_direction": {"median_speed_km_per_s": 1.2, "median_lifetime_ps": 77, "percent_of_heat_capacity_that_carries_half_the_heat": 0.12}, "frequency_below_which_heat_is_carried_cm-1": {"50%": 33, "90%": 83}, "percent_of_heat_by_frequency_cm-1": {"0 to 20": 26, "20 to 40": 35, "40 to 60": 19, "60 to 80": 9, "80 to 100": 3, "100 to 120": 2, "120 to 140": 3, "over 140": 3}, "percent_of_heat_by_branch": {"1": 20, "2": 23, "3": 31, "4": 8, "5": 5, "6": 2, "7 to 30": 11}, "modes_that_carry_the_most_heat": [{"branch": 3, "at": "q = (1/5, 0, −1/5)", "equivalent_wavevectors": 2, "frequency_cm-1": 15, "speed_km_per_s": 4.0, "lifetime_ps": 180, "percent_of_heat": 3.9}, {"branch": 3, "at": "q = (1/5, 0, 0)", "equivalent_wavevectors": 2, "frequency_cm-1": 14, "speed_km_per_s": 3.9, "lifetime_ps": 150, "percent_of_heat": 2.9}, {"branch": 3, "at": "q = (0, 1/19, 0)", "equivalent_wavevectors": 2, "frequency_cm-1": 19, "speed_km_per_s": 3.7, "lifetime_ps": 140, "percent_of_heat": 2.2}, {"branch": 3, "at": "q = (1/5, 1/19, −1/5)", "equivalent_wavevectors": 4, "frequency_cm-1": 23, "speed_km_per_s": 3.6, "lifetime_ps": 74, "percent_of_heat": 2.1}, {"branch": 3, "at": "q = (1/5, 1/19, 0)", "equivalent_wavevectors": 4, "frequency_cm-1": 24, "speed_km_per_s": 3.6, "lifetime_ps": 72, "percent_of_heat": 2.0}, {"branch": 2, "at": "q = (1/5, 1/19, −1/5)", "equivalent_wavevectors": 4, "frequency_cm-1": 16, "speed_km_per_s": 2.4, "lifetime_ps": 100, "percent_of_heat": 1.3}, {"branch": 2, "at": "q = (1/5, 1/19, 0)", "equivalent_wavevectors": 4, "frequency_cm-1": 15, "speed_km_per_s": 2.4, "lifetime_ps": 100, "percent_of_heat": 1.2}, {"branch": 3, "at": "q = (0, 1/19, 1/5)", "equivalent_wavevectors": 4, "frequency_cm-1": 32, "speed_km_per_s": 3.7, "lifetime_ps": 39, "percent_of_heat": 1.2}], "heat_capacity_weighted_anharmonic_linewidth_percent_of_frequency": 0.98, "cubic_forces_at_classical_thermal_displacements_percent_of_harmonic": 16, "four_phonon_percent_of_heat_carrying_phonons_scattering": 3, "tunnelling_percent_of_conductivity": 1}, "ground_state": {"method": "r²SCAN+rVV10", "program": "dft", "energy_above_hull_meV_per_atom": 0, "magnetic_order": "none"}, "notes_on_the_results": {"notes": ["Its phonons live so long that scattering by electrons, which is left out, may well dominate. So the conductivity may be several times too high, and fall too fast with temperature.", "The direction of the lowest principal value lies 3° from a.", "In r²SCAN+rVV10 the crystal has no gap, or one of under 0.1 eV. Heat that electrons carry, which is most of a good metal's, is left out, and so is their scattering of phonons. In our test, InAs, InSb and black phosphorus, whose calculated gaps are under 0.1 eV, came within 13% of their measured conductivities. Cu, TiC and θ-TaN came within 15% of the lattice's part in published calculations that have that scattering, but W was 4 times as high. Al was about 2 to 3.5 times as high as published even without it. TiN, HfN, TaC and NbC, which were checked for their high values, were 4 to 9 times as high as published lattice parts.", "The conductivity would be 3% higher without four-phonon scattering, and 3% lower in the relaxation-time approximation.", "Our own correction for the longest sound waves, which phono3py's mesh samples poorly, gives 11% of the conductivity.", "By the fitted force constants, the lowest optical mode at Γ is 49 cm⁻¹, moving the atoms mostly along a, with 51% of its kinetic energy on Te (24% on Te1 and 18% on Te2) and 49% on Ta (32% on Ta2 and 17% on Ta1); and the lowest mode of the waves that double the cell, at q = (1, 0, 1/2), is 14 cm⁻¹, with 50% of its kinetic energy on Te (17% on Te2 and 17% on Te1) and 50% on Ta (25% on Ta2 and 24% on Ta1). Under 40 cm⁻¹ the fit can be off by tens of cm⁻¹, and can hide a weak instability.", "A separate calculation of its harmonic spectrum, by frozen waves, found no imaginary mode at its own wavevectors.", "The remaining notes are on the crystal's structure and ground state.", "Learned potentials relaxed some other structures of this formula and put them higher, and DFT didn't calculate them, so one may still be lower."]}, "run_times": {"this_property": ["Drawing of randomly displaced supercells: 2 s on 4 vCPUs (AMD EPYC).", "r²SCAN+rVV10 single point, 146 runs: from 15 s (30 atoms, 28 k-points) to 83 s (50 atoms, 40 k-points) on 16 vCPUs (AMD EPYC), summing to 90 min.", "phono3py and FourPhonon, phonon Boltzmann transport with three-phonon scattering and randomly sampled four-phonon processes, after a fit of force constants to given forces (10 atoms, 950 three-phonon q-points): 6.9 min on 16 vCPUs (Intel Xeon).", "Together these used 26 vCPU-hours."]}}